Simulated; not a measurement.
{"series": "Capture at the levels of Be_C–Mg_C in diamond", "what_changes": "the charge", "about": "These values are gathered from the members' own records, and the series may have further members that aren't given here. A pair of members is compared in the methods that have both. The methods disagree on it if two put it in opposite orders, each by more than any stated margin, and it's otherwise too close to tell if one is within that margin. Signs are counted likewise. A percentage is null where the mean size is within the margin. Agreement between methods doesn't show that they're right.", "quantities": [{"quantity": "the level above the valence band, in eV", "methods_and_checks": ["DFT, in supercells of 120 to 224 sites, with the screened hybrid HSE06, r²SCAN with 1/ε∞ of exact exchange (DD-r²SCAN), the middle-range hybrid HISS and plain r²SCAN. Each has its own band edges and its own curves, along the line between the two charges' minima. A small v is a vacancy. HSE06's levels passed their lab check, missing 55 measured ones, mostly in Si, Ge and GaN, by 0.13 eV on average (10% of the gap), while HISS's and r²SCAN's failed it. HSE06's differences within a host missed by 0.14 eV, nearly their own mean size, its only three in oxides were about 0.4 eV too shallow, and no gate oxide or silicon nitride was checked."], "members": [{"member": "(+1/0)", "HSE06": 0.39, "DD-r²SCAN": 0.49, "HISS": 0.6, "r²SCAN": 0.11}, {"member": "(0/-1)", "HSE06": 2.29, "DD-r²SCAN": 2.42, "HISS": 2.6, "r²SCAN": 1.82}, {"member": "(-1/-2)", "HSE06": 3.16, "DD-r²SCAN": 3.29, "HISS": 3.46, "r²SCAN": 2.73}], "agreement": {"margin": 0.03, "all methods": {"on_each_member's_sign": {"agree": 3, "disagree": 0}, "on_each_pair's_order": {"agree": 3, "disagree": 0}}, "DD-r²SCAN against HSE06": {"on_each_member's_sign": {"agree": 3, "disagree": 0}, "on_each_pair's_order": {"agree": 3, "disagree": 0}, "mean_difference": 0.12, "mean_absolute_difference_as_percent_of_the_mean_size": 6.2, "mean_absolute_difference_in_changes_between_members_as_percent_of_their_mean_size": 1.1}, "HISS against HSE06": {"on_each_member's_sign": {"agree": 3, "disagree": 0}, "on_each_pair's_order": {"agree": 3, "disagree": 0}, "mean_difference": 0.273, "mean_absolute_difference_as_percent_of_the_mean_size": 14.0, "mean_absolute_difference_in_changes_between_members_as_percent_of_their_mean_size": 3.6}, "r²SCAN against HSE06": {"on_each_member's_sign": {"agree": 3, "disagree": 0}, "on_each_pair's_order": {"agree": 3, "disagree": 0}, "mean_difference": -0.393, "mean_absolute_difference_as_percent_of_the_mean_size": 20.2, "mean_absolute_difference_in_changes_between_members_as_percent_of_their_mean_size": 6.9}}}, {"quantity": "the mean of the two charges' relaxation energies, in eV", "methods_and_checks": ["DFT, in supercells of 120 to 224 sites, with the screened hybrid HSE06, r²SCAN with 1/ε∞ of exact exchange (DD-r²SCAN), the middle-range hybrid HISS and plain r²SCAN. Each has its own band edges and its own curves, along the line between the two charges' minima. A small v is a vacancy. These missed their lab check: 20 in HSE06, mostly in GaN, were too large by 0.17 eV on average (53% of their mean), as an offset and not a factor, though changes within a host were good to 28%."], "members": [{"member": "(+1/0)", "HSE06": 0.12, "DD-r²SCAN": 0.12, "HISS": 0.14, "r²SCAN": 0.09}, {"member": "(0/-1)", "note": "r²SCAN's rests on an extended curve.", "HSE06": 0.18, "DD-r²SCAN": 0.19, "HISS": 0.22, "r²SCAN": 0.14}, {"member": "(-1/-2)", "HSE06": 0.18, "DD-r²SCAN": 0.19, "HISS": 0.22, "r²SCAN": 0.13}], "agreement": {"margin": 0.03, "all methods": {"on_each_member's_sign": {"agree": 3, "disagree": 0}, "on_each_pair's_order": {"agree": 2, "disagree": 0, "too_close_to_tell": 1}}, "DD-r²SCAN against HSE06": {"on_each_member's_sign": {"agree": 3, "disagree": 0}, "on_each_pair's_order": {"agree": 2, "disagree": 0, "too_close_to_tell": 1}, "mean_difference": 0.00667, "mean_absolute_difference_as_percent_of_the_mean_size": 4.2, "mean_absolute_difference_in_changes_between_members_as_percent_of_their_mean_size": 16.7}, "HISS against HSE06": {"on_each_member's_sign": {"agree": 3, "disagree": 0}, "on_each_pair's_order": {"agree": 2, "disagree": 0, "too_close_to_tell": 1}, "mean_difference": 0.0333, "mean_absolute_difference_as_percent_of_the_mean_size": 20.8, "mean_absolute_difference_in_changes_between_members_as_percent_of_their_mean_size": 33.3}, "r²SCAN against HSE06": {"on_each_member's_sign": {"agree": 3, "disagree": 0}, "on_each_pair's_order": {"agree": 2, "disagree": 0, "too_close_to_tell": 1}, "mean_difference": -0.04, "mean_absolute_difference_as_percent_of_the_mean_size": 25.0, "mean_absolute_difference_in_changes_between_members_as_percent_of_their_mean_size": 33.3}}}]}